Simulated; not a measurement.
{"material": "amorphous Ge₅₀As₁₄Te₂₆Se₁₀", "nominal_atomic_percent": {"As": 14.0, "Ge": 50.0, "Se": 10.0, "Te": 26.0}, "how_its_cells_were_made": "A learned potential (a NEP) cooled 6 melts of about 100 atoms (starting temperature 1200 K) at 0.7 K/ps, under 0.3 GPa, and another, PET-MAD, annealed them. VASP, in r²SCAN+rVV10 without spin, then relaxed each glass's atoms and volume at 0 K. The melts were cooled under a load, which was chosen to bring six trial glasses near their measured densities. So fast a quench leaves more disorder than a real glass has, and the composition may really crystallise or unmix.", "cell": "Number 1 of 6. One cell's values scatter about the glass's.", "atoms_in_the_cell": {"As": 14, "Ge": 50, "Se": 10, "Te": 26}, "structure": {"method": "A learned potential's quench, last relaxed in r²SCAN+rVV10 by our DFT code.", "cubic_cell_side_angstrom": 13.99, "positions_angstrom": {"As": [[3.57, 3.83, 11.33], [8.89, 1.02, 13.62], [6.9, 13.79, 0.4], [12.03, 12.21, 13.01], [10.41, 6.11, 6.26], [5.84, 2.75, 11.4], [7.42, 3.85, 1.17], [6.9, 1.6, 7.31], [10.12, 13.79, 6.71], [11.18, 9.91, 12.99], [11.88, 8.71, 2.57], [12.8, 1.29, 13.98], [7.17, 8.67, 6.76], [8.61, 4.85, 9.31]], "Ge": [[7.89, 13.35, 7.88], [12.72, 2.6, 8.77], [5.73, 5.53, 1.91], [9.91, 13.23, 12.18], [7.91, 8.11, 13.83], [1.94, 1.23, 8.43], [1.54, 6.13, 6.32], [2.73, 13.69, 1.03], [10.47, 4.0, 7.78], [11.41, 0.25, 8.77], [13.05, 9.02, 0.42], [5.44, 10.36, 2.36], [6.04, 1.89, 1.44], [10.12, 3.76, 12.91], [13.95, 4.35, 12.46], [1.27, 4.24, 2.92], [12.4, 2.76, 4.97], [9.31, 10.68, 8.83], [6.52, 6.4, 12.66], [10.14, 10.03, 1.36], [5.96, 0.26, 12.06], [8.54, 6.77, 7.76], [8.64, 8.91, 4.82], [11.32, 6.24, 2.16], [6.73, 3.25, 9.07], [0.21, 8.16, 7.32], [2.89, 3.41, 9.01], [11.66, 8.01, 7.27], [7.55, 4.18, 12.68], [9.24, 2.06, 6.7], [3.02, 11.32, 11.14], [6.33, 13.29, 4.05], [4.13, 9.2, 4.15], [4.4, 5.91, 4.02], [1.82, 2.43, 12.48], [2.8, 10.85, 5.58], [9.35, 6.68, 3.87], [6.91, 12.73, 10.23], [2.25, 7.52, 11.68], [0.86, 11.56, 9.85], [11.23, 12.32, 1.44], [2.87, 9.66, 12.96], [4.43, 12.6, 2.58], [2.15, 12.02, 7.73], [7.98, 10.37, 2.86], [5.26, 7.65, 5.68], [3.99, 6.4, 9.5], [0.31, 0.42, 1.85], [8.56, 2.65, 4.43], [10.7, 0.74, 1.26]], "Se": [[2.75, 12.9, 4.28], [6.24, 1.75, 3.92], [2.68, 7.49, 3.29], [3.6, 7.8, 7.41], [0.47, 1.98, 3.73], [13.07, 3.58, 0.65], [7.24, 7.4, 2.11], [9.72, 0.88, 10.46], [4.87, 4.43, 7.96], [8.44, 11.4, 11.59]], "Te": [[10.2, 6.42, 13.67], [13.31, 5.31, 4.66], [13.12, 12.46, 3.19], [0.43, 6.8, 13.6], [10.63, 2.97, 2.75], [0.89, 5.04, 8.76], [0.43, 8.89, 10.0], [7.53, 5.0, 4.89], [0.38, 1.1, 10.56], [0.23, 10.13, 5.62], [5.26, 10.72, 9.85], [4.05, 13.83, 8.3], [1.21, 10.56, 0.81], [8.82, 12.77, 3.56], [3.14, 3.87, 4.97], [11.82, 4.4, 10.81], [6.16, 11.99, 6.32], [5.39, 10.03, 13.75], [6.34, 7.37, 10.3], [10.55, 10.19, 6.07], [3.51, 2.3, 1.12], [10.17, 8.15, 9.52], [3.41, 13.71, 12.3], [4.2, 6.08, 13.84], [11.81, 11.66, 9.36], [0.43, 13.9, 6.77]]}}, "density": {"method": "The volume that VASP's r²SCAN+rVV10 gave after the learned potential's quench.", "known_error": "It was about 4% under the measured density in 32 chalcogenide glasses and films.", "g_per_cm3": 5.33}, "thermal_conductivity": {"method": "Calculated by the harmonic theory of Allen and Feldman, in r²SCAN+rVV10 without spin, by our plane-wave PAW DFT code. That relaxed the cell's atoms again at its volume, to 0.003 eV/Å, and found its force constants by perturbation theory, at 300 eV and Γ. They were interpolated to 4×4×4 wavevectors. The long-ranged forces of the Born charges are left out in this cell, where the filled and empty levels at that k-point, which may be a defect's, lie within 0.5 eV, and the levels there are smeared by 0.05 eV. A mode's diffusivity sums its couplings to the others by the heat flux, and we gave that sum's delta function a Gaussian's standard deviation of 0.4 meV, which is four spacings of the lower half of the modes. The modes have Bose–Einstein statistics, and the structure is frozen at every temperature. Anharmonicity, the long free paths of sound waves, any electrons' heat and a film's interfaces are left out.", "known_error": "It usually reads low, and it failed its check on changes. For about 35 chalcogenide glasses and films at room temperature, it gave a median of about 0.75 of the measured value, and 0.6 to 1.15 for eight in ten. Most bulk selenides read about 0.7, as did Ge₂Sb₂Te₅, the best-measured film, while one laboratory's films and two Te-rich glasses mostly read high. It followed the changes among bulk Ge–Ga–Se glasses, but among like tellurides it did worse than assuming none. Other temperatures are unchecked, and many such glasses soften or crystallise below 600 K.", "at_300_k_w_per_m_k": 0.195, "along_x_y_and_z_at_300_k_w_per_m_k": [0.204, 0.195, 0.185], "by_temperature_w_per_m_k": {"100 K": 0.175, "150 K": 0.187, "200 K": 0.191, "250 K": 0.193, "300 K": 0.195, "400 K": 0.196, "500 K": 0.197, "600 K": 0.197}}, "run_times": ["r²SCAN+rVV10 relaxation, perturbation theory and Allen–Feldman sums in our DFT code (100 atoms): 963 s on 16 vCPUs (AMD EPYC)."]}